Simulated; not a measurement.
{"formula": "Ag2Ni(BO3)2", "space_group": "C2/m", "property": "magnetic ground state among collinear orders", "method": {"name": "r²SCAN+U (U = 2.4 eV on Ni)", "program": "dft", "known_error": "On oxides and halides with a U in our tests, it told rightly whether a magnet has a net moment or is an antiferromagnet in 158 of 184, missed measured ordered moments by 0.3 μB on average, and gave an order to 10 of 11 that really have none. Its competing phases and elements may have used any of our builds. Put on one zero, their energies agreed within 0.13 meV per atom in nine of ten, but about one magnetic run in fifty ended in another state."}, "notes": ["The moments are spins alone, and a site's is that within a sphere whose radius is about 0.4 of its atom's shortest bond.", "A label such as O1 counts that element's sites, in the structure's order.", "In our tests on oxides of divalent Mn or Ni, the gap in r²SCAN with a U was mostly too narrow, by up to 1.8 eV."], "caution": "Some of these results are doubtful; see the notes after them.", "values": {"magnetic_order": "antiferromagnetic", "kind_of_order_is_decided_in_this_method": true, "net_moment_μB_per_formula_unit": 0.0, "site_moments_μB": {"Ag": [0.23, -0.23], "Ni": [1.78, -1.78], "O1": [0.2, -0.2], "O2": [0.21, -0.21]}, "list_of_orders": [{"order": "the ground state's order (spins opposed in none of the Ni–Ni pairs at 4.99 Å, all at 6.08 Å and all at 6.16 Å)", "energy_meV_per_magnetic_atom": -1.8}, {"order": "parallel spins", "energy_meV_per_magnetic_atom": 0}, {"order": "spins opposed in 1/4 of the Ni–Ni pairs at 4.99 Å, 3/4 at 6.08 Å and half at 6.16 Å", "energy_meV_per_magnetic_atom": 26}, {"order": "spins opposed in half of the Ni–Ni pairs at 4.99 Å, half at 6.08 Å and none at 6.16 Å", "energy_meV_per_magnetic_atom": 54}, {"order": "spins opposed in all of the Ni–Ni pairs at 4.99 Å, all at 6.08 Å and none at 6.16 Å", "energy_meV_per_magnetic_atom": 94}]}, "structure": {"cell": {"a": 8.589, "b": 5.08, "c": 6.161, "beta": 119.29}, "sites": [["Ag", "4i", 0.2089, 0, 0.6752], ["Ni", "2a", 0, 0, 0], ["B", "4i", 0.4414, 0, 0.2281], ["O", "4i", 0.2686, 0, 0.1645], ["O", "8j", 0.0348, 0.2693, 0.2668]], "relaxed_in": "r²SCAN+U (U = 2.4 eV on Ni)", "starting_structure": "a calculated one from the Open Quantum Materials Database"}, "ground_state": {"method": "r²SCAN+U", "program": "dft", "energy_above_hull_meV_per_atom": 143}, "notes_on_the_results": {"notes": ["By their coarse meshes of k-points, the list's energies can be several meV off.", "Spins are parallel out to 5.08 Å, and opposed in all of the Ni–Ni pairs at 6.08 Å and in all at 6.16 Å. The spins form alternating (001) layers, 5.4 Å apart. The pairs that O bridges at over 140° are Ag–O–Ag at 4.99 Å (166°) and 5.08 Å (141°), all parallel.", "This is the lowest state found from eight collinear starts. The list's distances and energies, per Ni, are from rougher runs with fewer k-points, on the structure relaxed from parallel spins. With the full k-points, and relaxed only where that promised a gain, this state lies 1.8 meV per Ni below parallel spins. Relaxing this order promised next to no gain, so its structure is the one to which the parallel start relaxed. The list leaves out further states, from +59 up.", "The electrons with a U may settle in several states, and this is the lowest that a search found in this cell."]}}